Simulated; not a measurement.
{"property": "core-level binding energies and their shifts (XPS)", "surface": "amorphous Al₂O₃ with 7.2 F per nm²", "species": "HF (hydrogen fluoride), adsorbed whole. Its F is bonded to 1 Al of the surface. It donates 1 hydrogen bond. Within the slab 1 Al–F bond opened.", "structure_from": "r²SCAN+rVV10 in our DFT code relaxed it, after a search with a learned potential. It's the lowest structure found in which the adsorbate stays whole, but the search also met a lower product of a reaction. In that functional it lies at -1.00 eV from the clean slab and the free adsorbate.", "series": ["Core levels after adsorption of the hydrides of C, N, O and F on amorphous Al₂O₃ with 7.2 F per nm², changing the element", "Core levels after adsorption of the hydrogen halides on amorphous Al₂O₃ with 7.2 F per nm², changing the halogen", "Core levels after adsorption of fluorinating gases on amorphous Al₂O₃ with 7.2 F per nm², changing the gas", "Core levels after adsorption of HF on amorphous Al₂O₃, changing how the surface is ended"], "slab": "The slab was cut from a glass that the learned potential PET-MAD-S 1.6 quenched from the melt, and that r²SCAN+rVV10 relaxed to zero stress. Its lower part is held, and carries three split water molecules. That potential placed the water, and annealed the slab, and r²SCAN+rVV10 then chose among several forms. The top's F atoms took the places of the hydroxyls from four split water molecules. Here its cell has 36 Al, 53 O, 9 F and 7 H in all, on 1.11 nm², which makes 0.90 of the added species per nm². This is one patch of 1.1 nm² of one glass, whose sites differ from each other and from other patches'. The clean face is metastable, as a rearranged form of a slab of 103 atoms lies about 1.2 eV lower in r²SCAN+rVV10.", "definition": "A binding energy is the energy that takes one electron out of that atom's core shell, with the other electrons relaxed and the nuclei held, as in the main line of an X-ray photoelectron spectrum (XPS). It counts from the clean face's vacuum level, with the substrate's own lines held where they are on the clean face, as spectra are aligned in practice. A measured spectrum counts from the sample's Fermi level, and so lies several eV lower, so it's the distances between the lines here, the substrate's included, that compare with one. A shift is this line less the other, so that a positive one is a higher binding energy. Its initial-state part is the change in the depth of the shell's Kohn–Sham level without a hole, and its final-state part is the rest, which is negative where the hole is better screened. Satellites, multiplets and vibrations are left out.", "method": "Plane-wave PAW DFT in VASP 6.6.1, in r²SCAN, HSE06 and PBEsol, all on that one structure, with a cutoff of 450 eV, real-space projectors, Gaussian smearing of 0.05 eV, the Γ point, and the Coulomb kernel cut off across the vacuum. The PAW files are Al_GW, O, F and H. Each energy is the difference of two self-consistent total energies, with and without the hole (ΔSCF). The hole is spherical and has no spin, and the rest of the core is frozen. The runs have no spin. The electron leaves the slab. Our own classical correction turns the thin slab, with a hole in every cell, into a thick solid with one hole. It treats the hole as a charge in a layered dielectric (after Komsa and Pasquarello, Phys. Rev. Lett. 110, 095505, 2013), whose permittivity is the slab's own answer to a field in r²SCAN. With a hole the bands' fillings are held, with few or no empty bands, so VASP's warnings of too few bands and of their order are expected. The energy is minimised until a step gains under 3 meV, or for at most 16 steps (twice, if those still gain over 30), in PBEsol from the ground state's orbitals, and then in each other functional from the last one's. That aims at the state which grows out of the ground state, though where the hole pulls an empty level down, electrons can drift into it. Charges are Bader's, from critic2, and count the hole's own. They're only a rough guide to a shift, since a hole makes its atom's basin swell, and the border between two atoms of one element moves easily. So a species' gain of Bader electrons overstates what the hole draws from the slab, most of all where its atom is bonded to the surface. A bond here is a distance within about 0.4 Å of the sum of two covalent radii.", "scale": "The calculation gives only differences, so each functional is made to match one measured line of each element, which no shift depends on: F 1s at 694.31 eV in HF gas (as given by Beach, 1985); Al 2p3/2 at 72.7 eV from the Fermi level in aluminium (as given by Preobrajenski et al., 2021), with HSE06 made to match r²SCAN on AlCl3 gas instead; O 1s at 539.9 eV in H2O gas (as given by Ozaki et al., 2016). ", "known_errors": "Our lab check was on OH, water and small molecules on oxides, half of them on TiO₂. r²SCAN missed 14 measured shifts between two lines of one element in one sample by 0.30 eV on average, or 11% of their mean size (HSE06 by 0.31 eV and PBEsol by 0.29 eV), and by 1.1 at most, and had the right sign in 14 of the 14 of 0.2 eV or more. It missed 4 distances between lines of unlike elements by 0.34 eV on average, or 0.16% (HSE06 by 0.26 eV and PBEsol by 0.53 eV), and by 0.5 at most. That met our own marks. It had no case like this one, with such a species on this sort of substrate, so these values' errors may be larger. The scale of Al is set in a metallic crystal, and carries over to other materials less well. On such scales r²SCAN's binding energies of gases were off from measurements by -0.1 to +0.1 eV for Sn, -1.2 to -0.3 eV for Ti, -1.1 to -0.3 eV for Cr, +0.3 to +0.4 eV for Fe and +0.2 to +0.9 eV for Co (at most 0.3%), and no other element was tested. A distance between such a line and another element's has that error too, and shifts between like compounds should be surer. On the molecules by which we chose the PAW files, r²SCAN's shifts differed on average from those of all-electron PySCF, whose whole core relaxes, by 0.03 eV for F (3%; 8 molecules; 0.01 eV in the final-state part alone), 0.15 eV for Al (6%; 6 molecules; 0.09 eV in the final-state part alone) and 0.03 eV for O (2%; 8 molecules; 0.05 eV in the final-state part alone). In tests on a few insulators and semiconductors, a line moved by 0.03 eV on average and 0.16 at most with the holes twice as far apart, at the same coverage (21 holes, in PBEsol); by 0.03 eV on average and 0.10 at most with a thicker slab (9 holes, in PBEsol); by 0.01 eV on average and 0.08 at most with a finer k-mesh (15 holes, in PBEsol); by 0.03 eV on average and 0.13 at most with a cutoff of 600 eV and exact projectors (9 holes, in r²SCAN). Between our thin slabs of one compound, the distance of the substrate's own lines from each other varies by up to about 0.4 eV (0.7 in SrTiO₃). No shift of a surface species from a free molecule was checked against measurements, and such a one also has the error of the face's vacuum level. The lines are for this coverage, and include the field of the species in the other cells. In three PBEsol tests outside metals, a quarter of the coverage moved a line by 0.14 to 0.37 eV, or 14 to 27% of the species' change to the vacuum level. A line also depends on its structure: bonds 0.02 Å shorter moved one molecule's Hf 4f by 0.22 eV.", "substrate": {"about": "Its own lines are of a hole on one atom near the clean slab's middle, which is only 5 Å under its outermost atoms, moved by their initial-state shifts to the mean of that element's atoms there.", "binding_energy_eV": {"Al 2p3/2": {"r²SCAN": 81.18, "HSE06": 81.2, "PBEsol": 80.92}, "O 1s": {"r²SCAN": 537.72, "HSE06": 537.72, "PBEsol": 537.74}}, "standard_deviation_of_those_atoms'_levels_in_r²SCAN_eV": {"Al": 0.41, "O": 0.36}, "electronic_permittivity_in_the_slab's_middle_in_r²SCAN": 2.7, "change_of_the_vacuum_level_from_the_clean_face's_in_r²SCAN_eV": 0.03}, "lines": [{"line": "F 1s", "atom": "F1", "which_is": "F in HF, bonded to H, and to Al of the surface", "atoms_like_it_with_itself": 1, "bond_lengths_ang": {"H": [1.03], "surface Al": [1.91]}, "hydrogen_bonds": ["donated to F, 1.38 Å from the H"], "height_over_the_clean_face's_outermost_heavy_atom_ang": 0.1, "binding_energy_eV": {"r²SCAN": 694.22, "HSE06": 694.18, "PBEsol": 694.07}, "shifts": [{"from": "free HF's F bonded to H", "eV": {"r²SCAN": -0.09, "HSE06": -0.13, "PBEsol": -0.24}, "initial-state_part_in_r²SCAN_eV": 1.99, "final-state_part_in_r²SCAN_eV": -2.08}], "in_r²SCAN": {"bader_charge_without_and_with_the_hole_e": [-0.83, -0.02], "species'_gain_of_bader_electrons_with_the_hole": 0.17, "correction_for_the_hole's_images_already_included_eV": 2.94}}, {"line": "Al 2p3/2", "atom": "Al2", "which_is": "surface Al bonded to F and 4 O, and to F of the species", "atoms_like_it_with_itself": 1, "bond_lengths_ang": {"F": [1.81], "O": [1.83, 1.86, 1.93, 2.17], "species F": [1.91]}, "height_over_the_clean_face's_outermost_heavy_atom_ang": -1.7, "binding_energy_eV": {"r²SCAN": 82.13, "HSE06": 82.14, "PBEsol": 81.79}, "shifts": [{"from": "the substrate's own line", "eV": {"r²SCAN": 0.95, "HSE06": 0.94, "PBEsol": 0.87}, "initial-state_part_in_r²SCAN_eV": 0.63, "final-state_part_in_r²SCAN_eV": 0.32}], "in_r²SCAN": {"bader_charge_without_and_with_the_hole_e": [2.54, 3.0], "correction_for_the_hole's_images_already_included_eV": 2.67}}, {"line": "F 1s", "atom": "F3", "which_is": "surface F bonded to Al", "atoms_like_it_with_itself": 1, "bond_lengths_ang": {"Al": [1.73]}, "hydrogen_bonds": ["accepted from F, 1.38 Å from the H"], "height_over_the_clean_face's_outermost_heavy_atom_ang": 0.4, "binding_energy_eV": {"r²SCAN": 692.64, "HSE06": 692.59, "PBEsol": 692.59}, "in_r²SCAN": {"bader_charge_without_and_with_the_hole_e": [-0.82, 0.0], "correction_for_the_hole's_images_already_included_eV": 2.98}}, {"line": "Al 2p3/2", "atom": "Al4", "which_is": "surface Al bonded to F and 3 O", "atoms_like_it_with_itself": 1, "bond_lengths_ang": {"F": [1.65], "O": [1.76, 1.83, 1.85]}, "height_over_the_clean_face's_outermost_heavy_atom_ang": -1.6, "binding_energy_eV": {"r²SCAN": 81.05, "HSE06": 81.07, "PBEsol": 80.8}, "shifts": [{"from": "the substrate's own line", "eV": {"r²SCAN": -0.13, "HSE06": -0.13, "PBEsol": -0.12}, "initial-state_part_in_r²SCAN_eV": -0.59, "final-state_part_in_r²SCAN_eV": 0.46}], "in_r²SCAN": {"bader_charge_without_and_with_the_hole_e": [2.49, 2.95], "correction_for_the_hole's_images_already_included_eV": 2.69}}], "agreement_of_the_functionals": {"shifts_whose_sign_they_agree_on": 2, "shifts_whose_sign_they_disagree_on": 0, "other_shifts_within_0.1_eV_of_zero_in_one_or_more": 1, "their_mean_span": "0.08 eV, or 20% of the shifts' mean size"}, "clean_face's_top_atoms'_binding_energies_in_r²SCAN_eV": ["F bonded to 2 Al, 0.0 Å deep: 692.31", "F bonded to 2 Al, 1.3 Å deep: 693.33", "Al bonded to 2 F and 2 O, 1.0 Å deep: 81.18", "Al bonded to 2 F and 2 O, 2.4 Å deep: 81.94", "F bonded to Al, 0.5 Å deep: 690.53", "F bonded to Al, 1.5 Å deep: 691.86", "Al bonded to 2 F and 3 O, 1.5 Å deep: 81.08", "Al bonded to F and 4 O, 2.0 Å deep: 82.10", "Al bonded to 4 O and 2 F, 2.7 Å deep: 81.97", "Al bonded to 4 O, 2.9 Å deep: 80.53", "Al bonded to 4 O, 2.7 Å deep: 81.53"], "structure": {"about": "In Å, with z along the outward normal. The atoms with lines are numbered, and the rest of the species and the slab's nearest atoms follow.", "cell_ang": [[10.363, 0.0, 0.0], [-0.074, 10.699, 0.0], [0.0, 0.0, 22.0]], "atoms": ["F1 0.00 0.00 0.00", "Al2 0.19 0.47 -1.84", "F3 0.93 -2.20 0.25", "Al4 0.44 -4.78 -1.75", "H 0.35 -0.95 0.17", "F 0.70 -5.36 -0.23", "Al 2.01 -2.38 -1.09", "O -0.62 -3.44 -2.15", "F 1.52 1.60 -1.38", "O -1.29 -0.51 -2.25", "O -0.78 -5.86 -2.59", "O 2.02 -3.90 -2.13", "O 1.30 -1.02 -1.96", "O -0.99 1.90 -2.39", "O 1.14 0.82 -3.75", "Al -1.74 -4.43 -3.31", "Al -2.34 0.79 -2.86", "F 3.60 -2.20 -0.64", "Al 2.48 1.83 -2.90", "Al 2.08 -0.82 -3.59", "Al -0.82 -1.97 -3.07", "O 1.44 -7.27 -3.26", "Al -0.35 -7.40 -3.29", "O -0.45 -4.57 -4.77", "O 0.57 -1.88 -4.18", "O 3.45 0.32 -2.80", "Al 3.34 -3.90 -3.48"]}, "run_times": ["the ground state of a slab in VASP, in PBEsol and then r²SCAN and then HSE06, with its answer to a field (105 atoms): 776 s on 16 vCPUs (AMD EPYC).", "a core hole of a slab in VASP, in PBEsol and then r²SCAN and then HSE06, 4 runs (105 atoms): 348 to 433 s each on 16 vCPUs (AMD EPYC, Intel Xeon)."]}